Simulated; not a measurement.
{"formula": "(NH4)2SiF6", "space_group": "P6_3mc", "property": "relaxed structure and formation energy", "method": {"name": "r²SCAN+rVV10", "program": "dft", "known_error": "On molecular and organic crystals with hydrogen in our tests, none with a Hubbard U, it put 14 formation energies 0.1 eV per atom below their measured enthalpies, and made volumes 5% too small, on average. Its competing phases and elements may have used any of our builds. Put on one zero, their energies agreed within 0.13 meV per atom in nine of ten, but about one magnetic run in fifty ended in another state."}, "notes": ["The hull is built from a list of measured and predicted phases of these elements, in the same method. Most of those were relaxed by a learned potential and then loosely by DFT, which in a few left the potential's cell as it was.", "The formation energy leaves out zero-point energy, which matters with so much hydrogen, and in our tests those of compounds rich in N–H bonds lay 0.06 to 0.19 eV per atom below their measured enthalpies.", "The cohesive energy is relative to free atoms, and not to free molecules.", "A label such as N1 counts that element's sites, in the structure's order.", "Our list of phases has no other structure of this formula, so none was compared.", "In a crystal of molecules, the gap in r²SCAN+rVV10 was typically 35 to 45% narrower than by G₀W₀ in our tests."], "structure": {"cell": {"a": 5.723, "c": 9.148}, "sites": [["N", "2a", 0, 0, 0], ["N", "2b", "1/3", "2/3", 0.2238], ["H", "2a", 0, 0, 0.3884], ["H", "2b", "1/3", "2/3", 0.3352], ["H", "6c", 0.0974, 0.9026, 0.5366], ["H", "6c", 0.4302, 0.5698, 0.1862], ["Si", "2b", "1/3", "2/3", 0.8499], ["F", "6c", 0.1931, 0.8069, 0.7424], ["F", "6c", 0.4734, 0.5266, 0.9563]], "relaxed_in": "r²SCAN+rVV10", "before_relaxation": {"source": "a measured one from the Crystallography Open Database", "space_group": "P6_3mc", "cell": {"a": 5.895, "c": 9.599}, "sites": [["N", "2a", 0, 0, 0], ["N", "2b", "1/3", "2/3", 0.2124], ["H", "2a", 0, 0, 0.4105], ["H", "2b", "1/3", "2/3", 0.2945], ["H", "6c", 0.073, 0.927, 0.5365], ["H", "6c", 0.414, 0.586, 0.1915], ["Si", "2b", "1/3", "2/3", 0.8355], ["F", "6c", 0.1968, 0.8032, 0.7351], ["F", "6c", 0.469, 0.531, 0.9382]]}}, "values": {"formation_energy_eV_per_atom": -1.766, "energy_above_hull_meV_per_atom": 0, "cohesive_energy_eV_per_atom": 4.03, "band_gap_eV": 7.83, "gap_is_direct": true, "least_direct_gap_eV": 7.83, "density_g_per_cm3": 2.28, "volume_Å3_per_atom": 7.63, "magnetic_order": "none", "dimensions_of_bonding": 0, "is_polar": true, "nearest_neighbours_Å": {"N–H": 1.02, "Si–F": 1.7}, "neighbours": {"N1 and N2": "4 H at 1.02 Å", "H1": "1 N at 1.02 Å, facing 3 F at 2.33 Å (N–H···F 125°)", "H2": "1 N at 1.02 Å, facing 3 F at 2.21 Å (N–H···F 120°)", "H3": "1 N at 1.02 Å, facing 1 F at 2.11 Å (N–H···F 136°)", "H4": "1 N at 1.02 Å, facing 2 F at 2.11 Å (N–H···F 131°)", "Si": "6 F at 1.70 Å [SiF₆ octahedron]", "F1 and F2": "1 Si at 1.70 Å"}, "lowest_mixture_of_other_formulas": [{"formula": "NH4Si(NH3)F5", "space_group": "Pc", "share_of_atoms": 0.756, "formation_energy_eV_per_atom": -1.723, "structure_is_from": "the Materials Project"}, {"formula": "NH4(HF)3F", "space_group": "R3c", "share_of_atoms": 0.202, "formation_energy_eV_per_atom": -1.365, "structure_is_from": "the Materials Project"}, {"formula": "SiF4", "space_group": "I-43m", "share_of_atoms": 0.042, "formation_energy_eV_per_atom": -3.401, "structure_is_from": "the Materials Project"}], "energy_above_that_mixture_meV_per_atom": -44}, "measured": ["Measured at 290 K: a = 5.895 Å and c = 9.599 Å (Fábry et al., Acta Crystallographica E, 2001; COD 2200772). The relaxed volume is 10.2% smaller. In the measured cell, the relaxed fractional coordinates put every atom but H within 0.11 Å of its measured place, and every H within 0.33 Å. A measured place of H is often rough, above all where it was found with X-rays, which hardly see H and put it too near the atom that it is bonded to.", "Measured on (NH4)2SiF6 (cryptohalite, Fm-3m): density 2.011 g/cm³ (synthetic).", "Measured on (NH4)2SiF6 (cryptohalite, Fm-3m): density 2.004 g/cm³ (natural material, slightly impure).", "Measured on (NH4)2SiF6 (α, cubic, Fm-3m): density 2.011 g/cm³.", "Measured on (NH4)2SiF6 (Fm-3m): formation enthalpy -2681.7 kJ/mol (298 K).", "Measured on (NH4)2SiF6 (Fm-3m): formation enthalpy -2681.7 kJ/mol, or -1.6349 eV/atom (298 K).", "Measured: volume 8.50 Å³/atom (290 K, diffraction)."], "notes_on_the_results": {"notes": ["DFT reaches this structure both by itself and after a learned potential has taken the relaxation's first steps. No distortion of lower symmetry was looked for, except any that an order of spins or orbitals brings, so the crystal may be unstable against one.", "Its volume ends 10% smaller than in the measured structure from which it began. The calculation leaves out thermal and zero-point expansion.", "The strongest bonds, judged by their lengths, form separate SiF₆ and NH₄ groups, and the shortest contact between those is H–F at 2.11 Å. Between atoms other than H it is N–F at 2.81 Å.", "The formation energy is relative to N₂ molecules, H₂ molecules, diamond Si and F₂ molecules.", "The relaxed crystal is itself among the listed phases, one from the Materials Project, and the Materials Project or the COD lists a sample in its space group.", "No moments survive from a start with parallel spins.", "The band gap is direct, at Γ."]}, "run_times": {"relaxation_and_ground_state": ["The learned potential PET-MAD, first guess at the structure, which DFT may not use (34 atoms): 14 s on 4 vCPUs (AMD EPYC).", "r²SCAN+rVV10 single point, 2 runs (34 atoms, 48 k-points, spin-polarised): 24 s each on 4 vCPUs (AMD EPYC).", "r²SCAN+rVV10 relaxation, 4 runs (34 atoms): from 6 s (48 k-points, 5 steps) to 13 s (32 k-points, 8 steps) on 16 vCPUs (AMD EPYC), summing to 40 s.", "r²SCAN+rVV10 single point with band energies (34 atoms, 48 k-points, bands at 48 k-points): 13 s on 16 vCPUs (AMD EPYC).", "r²SCAN+rVV10 single point with band energies (34 atoms, 48 k-points, bands at 3 k-points): 14 s on 4 vCPUs (AMD EPYC).", "Together these used 19 vCPU-minutes."]}}